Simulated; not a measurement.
{"formula": "CsCaCuBr4", "space_group": "P2_1/m", "property": "relaxed structure and formation energy", "method": {"name": "r²SCAN+rVV10", "program": "dft"}, "notes": ["A learned potential took the relaxation's first steps, and DFT finished it. No distortion of lower symmetry was looked for, except any that an order of spins or orbitals brings, so the crystal may be unstable against one.", "The hull is built from a list of measured and predicted phases of these elements, in the same method. Most of those were relaxed by a learned potential and then loosely by DFT, which in a few left the potential's cell as it was.", "In our tests the cohesive energies of 22 transition metals missed by 0.4 eV per atom on average, and a compound carries its elements' errors in proportion.", "A label such as Br1 counts that element's sites, in the structure's order.", "The formation energy is relative to bcc Cs, fcc Ca, fcc Cu and solid Br₂.", "Our list of phases has no other structure of this formula, so none was compared.", "r²SCAN binds monovalent Cu in halides too weakly against divalent Cu and the metal, by 0.3 to 0.5 eV for each Cu atom in our tests against measurement. So it makes the real CuCl, CuBr and CuI unstable, and halides with less Cu too stable.", "r²SCAN+rVV10 puts Cu's and Ag's filled d levels too high, so such a compound's gap is typically 1 to 2 eV too narrow, and can close."], "values": {"formation_energy_eV_per_atom": -1.676, "energy_above_hull_meV_per_atom": 37, "cohesive_energy_eV_per_atom": 3.54, "band_gap_eV": 2.95, "gap_is_direct": false, "least_direct_gap_eV": 3.03, "density_g_per_cm3": 4.28, "volume_Å3_per_atom": 30.85, "magnetic_order": "none", "dimensions_of_bonding": 3, "is_polar": false, "nearest_neighbours_Å": {"Cu–Br": 2.4, "Ca–Br": 2.83, "Cs–Br": 3.39}, "neighbours": {"Cs": "9 Br at 3.39 to 3.87 Å and 1 Cu at 3.74 Å", "Ca": "6 Br at 2.83 to 3.03 Å [CaBr₆ trigonal prism]", "Cu": "4 Br (2 at 2.40 and 2 at 2.45 Å) [CuBr₄ tetrahedron, angles 102 to 114°]", "Br1": "1 Cu at 2.40 Å, 1 Ca at 2.83 Å and 1 Cs at 3.39 Å", "Br2": "1 Cu at 2.40 Å, 1 Ca at 3.02 Å and 4 Cs (1 at 3.67, 2 at 3.83 and 1 at 3.87 Å)", "Br3": "1 Cu at 2.45 Å, 2 Ca at 2.92 and 3.03 Å and 2 Cs at 3.67 and 3.85 Å"}, "shortest_distances_of_other_pairs_Å": {"Ca–Cu": 3.44}, "lowest_mixture_of_other_formulas": [{"formula": "CsCaBr3", "space_group": "I4/mcm", "share_of_atoms": 0.714, "formation_energy_eV_per_atom": -2.256, "structure_is_by_analogy": true}, {"formula": "Cu3Br4", "space_group": "P-43m", "share_of_atoms": 0.25, "formation_energy_eV_per_atom": -0.405, "structure_is_from": "OQMD"}, {"formula": "Cu", "share_of_atoms": 0.036}], "energy_above_that_mixture_meV_per_atom": 37}, "structure": {"cell": {"a": 6.553, "b": 7.316, "c": 9.487, "beta": 108.24}, "sites": [["Cs", "2e", 0.1813, 0.25, 0.446], ["Ca", "2e", 0.6691, 0.25, 0.946], ["Cu", "2e", 0.1168, 0.25, 0.8243], ["Br", "2e", 0.1203, 0.25, 0.0777], ["Br", "2e", 0.758, 0.25, 0.6526], ["Br", "4f", 0.3343, 0.5108, 0.7939]], "relaxed_in": "r²SCAN+rVV10", "before_relaxation": {"source": "a calculated one from the Alexandria database", "space_group": "P2_1/m", "cell": {"a": 6.749, "b": 7.524, "c": 9.743, "beta": 108.92}, "sites": [["Cs", "2e", 0.19, 0.25, 0.446], ["Ca", "2e", 0.6673, 0.25, 0.9465], ["Cu", "2e", 0.1187, 0.25, 0.8289], ["Br", "2e", 0.1102, 0.25, 0.0771], ["Br", "2e", 0.7583, 0.25, 0.6617], ["Br", "4f", 0.3324, 0.5066, 0.7995]]}}, "notes_on_the_results": {"notes": ["Through its 6 Br, Ca shares edges with 2 Ca and 2 Cu, and corners with 2 Cu. Through its 4 Br, Cu shares edges with 2 Ca, and corners with 2 Ca. That count leaves out Cs.", "No moments survive from a start with parallel spins.", "The band gap is indirect, from the zone-boundary point k = (0.5, 0, −0.5) to Γ. The least direct gap lies at Γ. Here k is in the reciprocal axes of the conventional cell."], "on_the_method": {"known_error": "On compounds with a large volume per atom in our tests, it missed measured formation enthalpies by 0.06 eV per atom and volumes by 1.7% on average. Its competing phases and elements may have used any of our builds. Put on one zero, their energies agreed within 0.13 meV per atom in nine of ten, but about one magnetic run in fifty ended in another state."}}, "run_times": {"relaxation_and_ground_state": ["The learned potential PET-MAD, first guess at the structure, which DFT may not use (14 atoms): 13 s on 4 vCPUs (AMD EPYC).", "r²SCAN+rVV10 single point (14 atoms, 24 k-points, spin-polarised): 28 s on 4 vCPUs (Intel Xeon).", "r²SCAN+rVV10 single point (14 atoms, 90 k-points): 7 s on 16 vCPUs (Intel Xeon).", "r²SCAN+rVV10 relaxation (14 atoms, 24 k-points, 5 steps): 15 s on 16 vCPUs (Intel Xeon).", "r²SCAN+rVV10 single point with band energies, 2 runs (14 atoms, 24 k-points): 8 s (bands at 20 k-points) and 12 s (bands at 71 k-points) on 16 vCPUs (Intel Xeon).", "Together these used 14 vCPU-minutes."]}}